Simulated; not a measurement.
{"series": "Core levels after adsorption of compounds of Mo on bare Si(100), with buckled dimers (p(2×2))", "what_changes": "the ligands", "about": "These values are gathered from the members' own records, and the series may have further members that aren't given here. A pair of members is compared in the methods that have both. The methods disagree on it if two put it in opposite orders, each by more than any stated margin, and it's otherwise too close to tell if one is within that margin. Signs are counted likewise. A percentage is null where the mean size is within the margin. Agreement between methods doesn't show that they're right.", "quantities": [{"quantity": "Mo 3d5/2 binding energy from the clean face's vacuum level, in eV", "methods_and_checks": ["Plane-wave PAW DFT in VASP 6.6.1, as the difference of total energies with and without a core hole, corrected on a surface for the hole's periodic images. Each functional takes the same structure, which r²SCAN+rVV10 in our DFT code relaxed, mostly from a learned potential's proposal. Each element's binding energies are tied to one measured line, so the functionals' agreement on their size shows little, and it's their changes between members that test them. The runs have a frozen core, and on our test molecules r²SCAN's 2p shifts of Al, Si, P and S were on average 6 to 7% larger than all-electron PySCF's, by up to 0.6 eV, and some metals' were off by as large a share or more. A small shift whose initial- and final-state parts nearly cancel can be off by a larger one. A member with unlike atoms of an element gives the sort that its note names. Unless the quantity names an element, that atom can be of another element from one member to the next, as the one that binds comes first. Outside metals each face has its own zero, its vacuum level, so a change of binding energy between faces includes that of their potentials, and spectra wouldn't show it as it stands. Members can differ in their site and coverage, and their own records have the known errors."], "members": [{"member": "MoO2Cl2", "note": "3d5/2 of Mo in MoO2Cl2, bonded to 2 O and 2 Cl; its own record has a doubt; its sort is unchecked against measurements. Its energy was slow to settle, probably as electrons drifted into a level that the hole pulls down, so every functional's value may include some or all of that transfer.", "r²SCAN": 235.04, "HSE06": 235.0, "PBEsol": 234.75}, {"member": "MoCl5", "note": "3d5/2 of Mo in MoCl5, bonded to 5 Cl; its own record has a doubt; its sort is unchecked against measurements. Its energy was slow to settle, probably as electrons drifted into a level that the hole pulls down, so every functional's value may include some or all of that transfer.", "HSE06": 234.16}, {"member": "Mo(CO)6", "note": "", "r²SCAN": 233.5, "HSE06": 233.55, "PBEsol": 233.34}]}, {"quantity": "shift of the named atom's line from the free molecule's, in eV", "methods_and_checks": ["Plane-wave PAW DFT in VASP 6.6.1, as the difference of total energies with and without a core hole, corrected on a surface for the hole's periodic images. Each functional takes the same structure, which r²SCAN+rVV10 in our DFT code relaxed, mostly from a learned potential's proposal. Each element's binding energies are tied to one measured line, so the functionals' agreement on their size shows little, and it's their changes between members that test them. The runs have a frozen core, and on our test molecules r²SCAN's 2p shifts of Al, Si, P and S were on average 6 to 7% larger than all-electron PySCF's, by up to 0.6 eV, and some metals' were off by as large a share or more. A small shift whose initial- and final-state parts nearly cancel can be off by a larger one. A member with unlike atoms of an element gives the sort that its note names. Unless the quantity names an element, that atom can be of another element from one member to the next, as the one that binds comes first. Outside metals each face has its own zero, its vacuum level, so a change of binding energy between faces includes that of their potentials, and spectra wouldn't show it as it stands. Members can differ in their site and coverage, and their own records have the known errors."], "members": [{"member": "MoO2Cl2", "note": "3d5/2 of Mo in MoO2Cl2, bonded to 2 O and 2 Cl; counted from free MoO2Cl2's Mo bonded to 2 O and 2 Cl; its own record has a doubt; its sort is unchecked against measurements. Its energy was slow to settle, probably as electrons drifted into a level that the hole pulls down, so every functional's value may include some or all of that transfer.", "r²SCAN": -4.58, "HSE06": -5.27, "PBEsol": -4.39}, {"member": "Mo(CO)6", "note": "", "r²SCAN": -1.35, "HSE06": -1.3, "PBEsol": -1.46}], "agreement": {"margin": 0.1, "all methods": {"on_each_member's_sign": {"agree": 2, "disagree": 0}, "on_each_pair's_order": {"agree": 1, "disagree": 0}}, "HSE06 against r²SCAN": {"on_each_member's_sign": {"agree": 2, "disagree": 0}, "on_each_pair's_order": {"agree": 1, "disagree": 0}, "mean_difference": -0.32, "mean_absolute_difference_as_percent_of_the_mean_size": 12.5, "mean_absolute_difference_in_changes_between_members_as_percent_of_their_mean_size": 22.9}, "PBEsol against r²SCAN": {"on_each_member's_sign": {"agree": 2, "disagree": 0}, "on_each_pair's_order": {"agree": 1, "disagree": 0}, "mean_difference": 0.04, "mean_absolute_difference_as_percent_of_the_mean_size": 5.1, "mean_absolute_difference_in_changes_between_members_as_percent_of_their_mean_size": 9.3}}}, {"quantity": "Cl 2p3/2 binding energy from the clean face's vacuum level, in eV", "methods_and_checks": ["Plane-wave PAW DFT in VASP 6.6.1, as the difference of total energies with and without a core hole, corrected on a surface for the hole's periodic images. Each functional takes the same structure, which r²SCAN+rVV10 in our DFT code relaxed, mostly from a learned potential's proposal. Each element's binding energies are tied to one measured line, so the functionals' agreement on their size shows little, and it's their changes between members that test them. The runs have a frozen core, and on our test molecules r²SCAN's 2p shifts of Al, Si, P and S were on average 6 to 7% larger than all-electron PySCF's, by up to 0.6 eV, and some metals' were off by as large a share or more. A small shift whose initial- and final-state parts nearly cancel can be off by a larger one. A member with unlike atoms of an element gives the sort that its note names. Unless the quantity names an element, that atom can be of another element from one member to the next, as the one that binds comes first. Outside metals each face has its own zero, its vacuum level, so a change of binding energy between faces includes that of their potentials, and spectra wouldn't show it as it stands. Members can differ in their site and coverage, and their own records have the known errors."], "members": [{"member": "MoO2Cl2", "note": "2p3/2 of Cl in MoO2Cl2, bonded to Mo, and to Si of the surface; its sort is unchecked against measurements", "r²SCAN": 204.8, "HSE06": 204.85, "PBEsol": 204.62}, {"member": "MoCl5", "note": "2p3/2 of Cl in MoCl5, bonded to Mo, and to Si of the surface; its own record has a doubt; its sort is unchecked against measurements. Its energy was slow to settle, probably as electrons drifted into a level that the hole pulls down, so every functional's value may include some or all of that transfer."}]}, {"quantity": "O 1s binding energy from the clean face's vacuum level, in eV", "methods_and_checks": ["Plane-wave PAW DFT in VASP 6.6.1, as the difference of total energies with and without a core hole, corrected on a surface for the hole's periodic images. Each functional takes the same structure, which r²SCAN+rVV10 in our DFT code relaxed, mostly from a learned potential's proposal. Each element's binding energies are tied to one measured line, so the functionals' agreement on their size shows little, and it's their changes between members that test them. The runs have a frozen core, and on our test molecules r²SCAN's 2p shifts of Al, Si, P and S were on average 6 to 7% larger than all-electron PySCF's, by up to 0.6 eV, and some metals' were off by as large a share or more. A small shift whose initial- and final-state parts nearly cancel can be off by a larger one. A member with unlike atoms of an element gives the sort that its note names. Unless the quantity names an element, that atom can be of another element from one member to the next, as the one that binds comes first. Outside metals each face has its own zero, its vacuum level, so a change of binding energy between faces includes that of their potentials, and spectra wouldn't show it as it stands. Members can differ in their site and coverage, and their own records have the known errors."], "members": [{"member": "MoO2Cl2", "note": "1s of O in MoO2Cl2, bonded to Mo, and to Si of the surface; the mean of 1 at 536.22 and 1 at 536.26 in r²SCAN; its own record has a doubt; its sort is unchecked against measurements. At least one line's energy was slow to settle, probably as electrons drifted into a level that the hole pulls down, so every functional's value may include some or all of that transfer.", "HSE06": 536.14, "PBEsol": 536.3}, {"member": "Mo(CO)6", "note": "At least one line's energy was slow to settle, probably as electrons drifted into a level that the hole pulls down, so every functional's value may include some or all of that transfer.", "HSE06": 537.95, "PBEsol": 537.97}]}, {"quantity": "shift from the substrate's own line, of a surface atom that the species has changed, in eV", "methods_and_checks": ["Plane-wave PAW DFT in VASP 6.6.1, as the difference of total energies with and without a core hole, corrected on a surface for the hole's periodic images. Each functional takes the same structure, which r²SCAN+rVV10 in our DFT code relaxed, mostly from a learned potential's proposal. Each element's binding energies are tied to one measured line, so the functionals' agreement on their size shows little, and it's their changes between members that test them. The runs have a frozen core, and on our test molecules r²SCAN's 2p shifts of Al, Si, P and S were on average 6 to 7% larger than all-electron PySCF's, by up to 0.6 eV, and some metals' were off by as large a share or more. A small shift whose initial- and final-state parts nearly cancel can be off by a larger one. A member with unlike atoms of an element gives the sort that its note names. Unless the quantity names an element, that atom can be of another element from one member to the next, as the one that binds comes first. Outside metals each face has its own zero, its vacuum level, so a change of binding energy between faces includes that of their potentials, and spectra wouldn't show it as it stands. Members can differ in their site and coverage, and their own records have the known errors."], "members": [{"member": "MoO2Cl2", "note": "2p3/2 of surface Si bonded to 3 Si, and to O of the species; its sort is unchecked against measurements", "r²SCAN": 0.82, "HSE06": 0.83, "PBEsol": 0.74}, {"member": "Mo(CO)6", "note": "2p3/2 of surface Si bonded to 3 Si, and to O of the species; the mean of 1 at 0.65 and 1 at 1.06 in r²SCAN; its sort is unchecked against measurements", "r²SCAN": 0.85, "HSE06": 0.91, "PBEsol": 0.77}], "agreement": {"margin": 0.1, "all methods": {"on_each_member's_sign": {"agree": 2, "disagree": 0}, "on_each_pair's_order": {"agree": 0, "disagree": 0, "too_close_to_tell": 1}}, "HSE06 against r²SCAN": {"on_each_member's_sign": {"agree": 2, "disagree": 0}, "on_each_pair's_order": {"agree": 0, "disagree": 0, "too_close_to_tell": 1}, "mean_difference": 0.035, "mean_absolute_difference_as_percent_of_the_mean_size": 4.2, "mean_absolute_difference_in_changes_between_members_as_percent_of_their_mean_size": null}, "PBEsol against r²SCAN": {"on_each_member's_sign": {"agree": 2, "disagree": 0}, "on_each_pair's_order": {"agree": 0, "disagree": 0, "too_close_to_tell": 1}, "mean_difference": -0.08, "mean_absolute_difference_as_percent_of_the_mean_size": 9.6, "mean_absolute_difference_in_changes_between_members_as_percent_of_their_mean_size": null}}}]}